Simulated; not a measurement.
{"formula": "TbInO3", "space_group": "P6_3cm", "property": "the gap's shift by zero-point motion and by warming, and its slope", "method": {"name": "the gap with temperature, starting from the crystal as relaxed in r²SCAN", "program": "VASP 6.6.1; our DFT code; the learned potential PET-OMat", "settings": {"functional": "r2SCAN"}, "run_in": "r²SCAN", "in_general": "Second-order perturbation theory (Allen, Heine and Cardona, non-adiabatic) shifts the ground state's band edges by PBEsol's or r²SCAN's harmonic phonons, corrected for long polar waves. Thermal expansion comes from a learned potential, which relaxes the crystal itself, and its effect from the ground state's method. Anharmonicity, spin–orbit coupling and excitons are omitted. PBE's zero-point shifts mostly lie within 25% of measured ones (Miglio and others, 2020), and slopes are usually too gentle. A run that names no functional takes r²SCAN where the tool allows that for the crystal, and otherwise PBEsol. In our tests on 15 crystals, r²SCAN's zero-point shifts were 40% over measured ones at the median. PBEsol's shifts are ABINIT's or Quantum ESPRESSO 7.5's, with our own pseudopotentials. r²SCAN's are VASP's, from displaced supercells. Our scripts join the sums and work out α, the expansion, supercells' force constants and, outside ABINIT, the longest waves.", "caveats": ["Its expansion is a learned potential's. Such potentials' expansions are typically 10 to 20% off measurement, and they often err on which axis expands more.", "Our PAW files hold the 4f electrons of Tb in the core, as those of a trivalent ion, so its 4f moments and levels are left out unless a method treats that shell by name."]}, "caution": "Some of these results are doubtful; see the notes after them.", "values": {"zero-point_shift_of_the_gap_with_r²SCAN's_phonons_in_meV": null, "shift_of_the_gap_at_300_K_from_the_static_crystal's_with_r²SCAN's_phonons_in_meV": null, "change_of_the_gap_with_temperature_near_300_K_with_r²SCAN's_phonons_in_meV/K": null, "change_of_the_gap_with_temperature_near_300_K_at_a_fixed_lattice_with_r²SCAN's_phonons_in_meV/K": -0.606, "zero-point_shift_of_the_gap_at_a_fixed_lattice_with_r²SCAN's_phonons_in_meV": -370, "shift_of_the_gap_at_300_K_at_a_fixed_lattice_with_r²SCAN's_phonons_in_meV": -467, "band_gap_at_300_K_with_r²SCAN's_phonons_in_eV": null, "Fröhlich_coupling_α_of_the_more_strongly_coupled_carrier_with_r²SCAN's_phonons": 4.1}, "structure": {"cell": {"a": 6.312, "c": 12.279}, "sites": [["Tb", "2a", 0, 0, 0], ["Tb", "4b", "1/3", "2/3", 0.0374], ["In", "6c", 0.3335, 0, 0.2712], ["O", "2a", 0, 0, 0.3027], ["O", "4b", "1/3", "2/3", 0.2429], ["O", "6c", 0.3053, 0, 0.1004], ["O", "6c", 0.3626, 0, 0.4402]], "relaxed_in": "r²SCAN", "starting_structure": "a measured one from the Crystallography Open Database"}, "notes_on_the_results": {"notes": ["The gap with temperature, by the non-adiabatic theory of Allen, Heine and Cardona in VASP, with r²SCAN's electrons and harmonic phonons in the ground state's own cell. Between the ground state's band edges this calculation has a gap of 2.59 eV.", "At a fixed lattice, zero-point motion moves the valence edge (at a point near k = (0.38, 0, 0)) by +240 meV and the conduction edge (at Γ) by −130, and so the gap by −370. At 300 K these are +299, −167 and −467 meV.", "For comparison, the long-range field of polar phonons alone would bind a hole by 264 meV (α = 4.1, with ⟨√m⟩² = 2.8 electron masses), and an electron by 97 meV (α = 1.5, with ⟨√m⟩² = 0.39 electron masses). That is Fröhlich's αħω, with ε∞ = 4.1, ε₀ = 12.8 and a mean polar phonon of 64 meV. The Born charges and ε∞ are by perturbation theory in our DFT code, with r²SCAN.", "The phonons' mean energy is 39 meV. The atoms' root mean square displacements along one axis at 0 and 300 K are, in pm: O 5.4 and 7.6; In 3.2 and 6.5; Tb 3.0 and 6.4.", "The thermal expansion is by the quasi-harmonic approximation to first order, in the learned potential PET-OMat, on a structure that the potential relaxed and DFT didn't. Put on the ground state's own cell, it changes the volume by +0.68% at 0 K and +1.09% at 300 K, by which temperature it has changed a by +0.38% and c by +0.34%. In r²SCAN that moves the gap by −27 and −43 meV, with a slope of −0.094 meV/K near 300 K. Such potentials' expansions are typically 10 to 20% off measurement, and they often err on which axis expands more. No other learned potential that this tool uses knows all its elements, to check that by.", "At a fixed lattice, the gap changes by −0.606 meV/K near 300 K. With the expansion's −27 and −43 meV, its shifts at 0 and 300 K would be −397 and −509 meV, with a slope of −0.700 meV/K, but those totals count as no value.", "The phonons were calculated in one supercell, of 90 atoms and with one wave vector for its electrons, and interpolated to a mesh of 12×12×6, with a correction for longer polar waves. Halving that mesh moves the shifts at 0 and 300 K by 21 and 16 meV, and the slope by 0.04 meV/K. The sum's broadening, of 20 meV, makes the polar phonons' part of the slope a tenth or two too steep. The interpolation has the atoms' dipoles but not their quadrupoles, which overstates the piezoelectric coupling to sound, and can steepen the gap's fall by a few hundredths of a meV/K."]}, "run_times": {"this_calculation": ["Our DFT code, r²SCAN single point, 5 runs (30 atoms): from 22 s (75 k-points) to 36 s (108 k-points) on 4 vCPUs (Intel Xeon), summing to 2.8 min.", "Our DFT code, r²SCAN DFPT permittivity and Born charges with their ground state (30 atoms, 75 k-points, 144-point k-mesh for the field's response in a reduced basis): 3.6 min on 16 vCPUs (AMD EPYC).", "The learned potential PET-OMat, relaxation, and quasi-harmonic phonons in supercells (30-atom unit cell): 6.1 min on 4 vCPUs (AMD EPYC).", "Our DFT code, r²SCAN single point with band energies, 4 runs (30 atoms, 32 k-points, bands at 36 k-points): 12 to 31 s each on 16 vCPUs (AMD EPYC), summing to 69 s.", "Our DFT code, r²SCAN single point with band energies (30 atoms, 32 k-points, bands at 1 k-point): 11 s on 4 vCPUs (AMD EPYC)."]}}